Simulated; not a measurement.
{"formula": "Rh4Ga3Sn", "space_group": "I4/mmm", "property": "optical response and colour of a metal", "method": {"name": "r²SCAN", "program": "dft", "known_error": "In our tests on 21 metals, its reflectance near 633 nm missed the measured one by 4 percentage points in the median, but by 19 to 28 in copper, TiN and AuAl₂, and in an earlier test by 38 in VN."}, "notes": ["The spectrum is that of independent particles, without local fields or spin–orbit coupling. The free electrons' damping isn't calculated, but taken as 0.1 eV. The transitions between bands are smeared by 0.1 eV, and their lifetimes, which would smooth peaks and dips, are left out.", "A reflectance is a flat surface's at normal incidence, and the colour is that of its mirror reflection in daylight. They and ε are means over polarisations. The film is free-standing and has that mean ε, and the sunlight is AM1.5G. The sphere is far smaller than the wavelength, and a value for a range is a mean over photon energy.", "The lowest plasmon is taken as the first energy at which ε₁ rises through zero with an ε₂ under 2, or under 5 if that zero is sharp. The strongest peak of energy loss can lie far higher. Over 8 eV ε₁ often grazes zero, so the plasmon can be many eV wide, and another zero could have counted. Its energy hasn't been tested against measurement."], "structure": {"cell": {"a": 4.176, "c": 13.224}, "sites": [["Rh", "8g", 0, 0.5, 0.1318], ["Ga", "2a", 0, 0, 0], ["Ga", "4e", 0, 0, 0.2481], ["Sn", "2b", 0, 0, 0.5]], "relaxed_in": "r²SCAN", "starting_structure": "a calculated one from the Alexandria database"}, "values": {"unscreened_plasma_energy_of_free_electrons_eV": 5.85, "least_unscreened_plasma_energy_over_polarisations_eV": 5.07, "polarisation_of_plasmon_and_onset": "along c", "lowest_plasmon_eV": 18.31, "interband_onset_eV": null, "reflectance_percent": {"450 nm": 48, "550 nm": 48, "633 nm": 49, "650 nm": 49}, "permittivity_at_633_nm": {"ε1": 2.7, "ε2": 16}, "interband_ε2": {"0.5 eV": 20, "0.75 eV": 13, "1 eV": 15, "1.25 eV": 17, "1.5 eV": 16, "2 eV": 15, "3 eV": 12, "5 eV": 5.3}, "colour_CIELAB": {"L*": 75, "a*": 1, "b*": 1, "C*": 1}, "sunlight_absorbed_by_an_opaque_piece_percent": 44, "daylight_through_a_10_nm_film_percent": 28, "width_of_hyperbolic_range_eV": 0.0, "absorption_of_a_small_sphere_in_water_um2_per_um3": {"400 to 700 nm": 16, "700 to 1350 nm": 6.8}, "mean_interband_ε2_from_800_to_2500_nm": 15}, "ground_state": {"method": "r²SCAN", "program": "dft", "energy_above_hull_meV_per_atom": 71, "magnetic_order": "none"}, "notes_on_the_results": {"notes": ["The free electrons' plasma energy is 5.85 eV (5.1 across c and 7.2 along c). The plasmon is given for light polarised along c, where the crystal conducts best. That polarisation's ε₁ first rises through zero at 3.84 eV, but with an ε₂ of 7.1 that is too damped to count as a plasmon. The lowest zero that is sharp, or has little loss, is the plasmon at 18.31 eV.", "Up to 8 eV, the mean ε₂ of the transitions between bands has local peaks of 17 at 1.3 eV and 12 at 6.7 eV. For light polarised along c, the ε₂ of the transitions between bands is already over 1 at 0.3 eV, the lowest energy that is looked at, so no onset is given. A clear window, in which it stays under 1 just above the plasmon, is looked for only where the plasmon lies under 5 eV.", "At 633 nm, by axis, ε is 5.9 + 17i across c and −3.7 + 12i along c. Depending on the polarisation, it reflects 47% across c and 53% along c, a contrast of 6 points.", "Between 0.5 and 5 eV, a small sphere of it in water absorbs with its most prominent peak at 3.80 eV, where its cross-section for each volume is 47 μm² per μm³ and ε is −0.29 + 7.2i. The sphere's plasmon needs ε₁ near −3.5 and a small ε₂.", "From 1.12 eV to 3.35 eV, ε₁ is negative for one polarisation and positive for another, and that is the widest of several such stretches. But to count as hyperbolic it has to be larger in size than ε₂ in both, and no such range is 0.05 eV wide. Within that stretch it comes nearest at 1.88 eV, where ε is 6.1 + 16i across c and −5.6 + 12i along c."]}, "run_times": {"this_property": ["r²SCAN single point with independent-particle optics (8 atoms, 512 k-points, 118 bands, k·p interpolation between the k-points): 80 s on 4 vCPUs (AMD EPYC)."]}}